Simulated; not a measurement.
{"formula": "P2Te2O9", "space_group": "Cc", "property": "relaxed structure and formation energy", "method": {"name": "r²SCAN", "program": "our DFT code", "known_error": "On oxides and halides in our tests, it missed measured formation enthalpies by 0.07 eV per atom and volumes by 1% on average. Its competing phases and elements may have used any of our builds. Put on one zero, their energies agreed within 0.13 meV per atom in nine of ten, but about one magnetic run in fifty ended in another state."}, "notes": ["A learned potential took the relaxation's first steps, and DFT finished it. No distortion of lower symmetry was looked for, except any that an order of spins or orbitals brings, so the crystal may be unstable against one.", "The values with spin–orbit coupling rest on a further run, with no atom moved. All the others leave it out. In our tests on six compounds, our DFT code and VASP differed by 0.01 eV per atom on average in the coupling's effect on the formation energy.", "The hull is built from a list of measured and predicted phases of these elements, in the same method. Most of those were relaxed by a learned potential and then loosely by DFT, which in a few left the potential's cell as it was.", "A label such as P1 counts that element's sites, in the structure's order.", "Our list of phases has no other structure of this formula, so none was compared.", "The gap in r²SCAN is typically 20 to 30% too narrow, by our tests.", "With spin–orbit coupling a gap in r²SCAN is usually too narrow, so it needn't be nearer the real one than the gap without."], "values": {"formation_energy_eV_per_atom": -1.753, "energy_above_hull_meV_per_atom": 0, "cohesive_energy_eV_per_atom": 4.59, "band_gap_eV": 4.22, "gap_is_direct": true, "least_direct_gap_eV": 4.22, "density_g_per_cm3": 4.46, "volume_Å3_per_atom": 13.2, "magnetic_order": "none", "formation_energy_with_spin_orbit_eV_per_atom": -1.742, "band_gap_with_spin_orbit_eV": 4.08, "least_direct_gap_with_spin_orbit_eV": 4.1, "dimensions_of_bonding": 3, "is_polar": true, "nearest_neighbours_Å": {"P–O": 1.53, "Te–O": 1.91}, "neighbours": {"P1 and P2": "4 O at 1.53 to 1.54 Å", "Te1 and Te2": "5 O at 1.91 to 2.21 Å", "O1, O2, O3, O4, O5, O6, O7 and O8": "1 P at 1.53 to 1.54 Å and 1 Te at 2.05 to 2.21 Å (P–O–Te 114 to 147°)", "O9": "2 Te at 1.91 and 1.92 Å (139° apart)"}, "lowest_mixture_of_other_formulas": [{"formula": "P2Te3O11", "space_group": "P2_1/c", "share_of_atoms": 0.615, "formation_energy_eV_per_atom": -1.624, "structure_is_from": "the Materials Project"}, {"formula": "P2TeO7", "space_group": "P-1", "share_of_atoms": 0.385, "formation_energy_eV_per_atom": -1.905, "structure_is_from": "our own calculations"}], "energy_above_that_mixture_meV_per_atom": -21}, "measured": ["Measured at 298 K: a = 5.382 Å, b = 13.699 Å, c = 9.587 Å and β = 103.68° (Kim et al., Inorganic Chemistry, 2010; COD 4316124). The relaxed volume is the same. In the measured cell, the relaxed fractional coordinates put every atom within 0.03 Å of its measured place.", "The measured birefringence is 0.1061, for light of 1,013.98 nm, from the refractive indices, on a single crystal (Dong et al., Crystal Growth & Design, 2018).", "Measured: band gap 4.3 eV.", "Measured: formation enthalpy -2264.4 kJ/mol (298 K).", "Measured: volume 13.21 Å³/atom (298 K, diffraction)."], "structure": {"cell": {"a": 5.373, "b": 13.675, "c": 9.606, "beta": 103.4}, "sites": [["P", "4a", 0, 0.0971, 0], ["P", "4a", 0.0588, 0.1832, 0.5913], ["Te", "4a", 0.0252, 0.4697, 0.0574], ["Te", "4a", 0.256, 0.2104, 0.2947], ["O", "4a", 0.0051, 0.2039, 0.9519], ["O", "4a", 0.0103, 0.1909, 0.4268], ["O", "4a", 0.0411, 0.2831, 0.6618], ["O", "4a", 0.0736, 0.0934, 0.1651], ["O", "4a", 0.1932, 0.0352, 0.9415], ["O", "4a", 0.2297, 0.4455, 0.4416], ["O", "4a", 0.3296, 0.1407, 0.6469], ["O", "4a", 0.3566, 0.3842, 0.1314], ["O", "4a", 0.4754, 0.1082, 0.3872]], "relaxed_in": "r²SCAN", "before_relaxation": {"source": "a measured one from the Crystallography Open Database", "space_group": "Cc", "cell": {"a": 5.382, "b": 13.699, "c": 9.587, "beta": 103.68}, "sites": [["P", "4a", 0, 0.0969, 0], ["P", "4a", 0.0606, 0.1831, 0.593], ["Te", "4a", 0.0272, 0.4703, 0.0593], ["Te", "4a", 0.2533, 0.2097, 0.2956], ["O", "4a", 0.0042, 0.2041, 0.9533], ["O", "4a", 0.0111, 0.1909, 0.4289], ["O", "4a", 0.0438, 0.2844, 0.6643], ["O", "4a", 0.0699, 0.0926, 0.1674], ["O", "4a", 0.1958, 0.0355, 0.9427], ["O", "4a", 0.2278, 0.4469, 0.4416], ["O", "4a", 0.333, 0.1392, 0.6491], ["O", "4a", 0.356, 0.3843, 0.1335], ["O", "4a", 0.4745, 0.1084, 0.3894]]}}, "notes_on_the_results": {"notes": ["Through its 4 O, each P shares corners with 4 Te. Through its 5 O, each Te shares corners with 4 P and 1 Te (Te–O–Te 139°).", "The formation energy is relative to black P (measured enthalpies usually start from red P or else from white P, which lies higher), trigonal Te and O₂ molecules.", "The relaxed crystal is itself among the listed phases, one from the Materials Project, and the Materials Project or the COD lists a sample in its space group.", "No moments survive from a start with parallel spins.", "The band gap is direct, at the zone-boundary point k = (0, 1, 0). The conduction bands are as low at a point near k = (0.09, 1, 0.16), to within 0.01 eV. Here k is in the reciprocal axes of the conventional cell."]}, "run_times": {"relaxation_and_ground_state": ["The learned potential PET-MAD, first guess at the structure, which DFT may not use (26 atoms): 24 s on 4 vCPUs (AMD EPYC).", "Our DFT code, r²SCAN single point, 3 runs (26 atoms): from 16 s (24 k-points) to 96 s (120 k-points) on 4 vCPUs, summing to 2.6 min.", "Our DFT code, r²SCAN relaxation (26 atoms, 30 k-points, 8 steps): 21 s on 4 vCPUs (AMD EPYC 9R05).", "Our DFT code, r²SCAN single point with band energies, 2 runs (26 atoms, 30 k-points): 10 s (bands at 16 k-points) and 21 s (bands at 64 k-points) on 16 vCPUs (AMD EPYC).", "Our DFT code, r²SCAN single point with band energies (26 atoms, 30 k-points, bands at 10 k-points): 22 s on 4 vCPUs (AMD EPYC).", "Our DFT code, r²SCAN+SOC single point with band energies, 2 runs (26 atoms, 24 k-points): 28 s (with a search for the band edges over many further k-points) and 29 s (bands at 11 k-points) on 16 vCPUs.", "Together these used 38 vCPU-minutes."]}}